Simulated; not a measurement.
{"formula": "SnO2", "space_group": "P4_2/mnm", "property": "the band gap in LAK, TASK, mTASK or HLE17, semilocal stand-ins for a hybrid", "method": {"name": "a meta-GGA made for gaps, starting from the crystal as relaxed in r²SCAN", "program": "VASP 6.6.1", "settings": {"functional": "LAK"}, "run_in": "LAK", "in_general": "Each meta-GGA is self-consistent on the ground state's structure and magnetic order, without spin–orbit coupling. In our tests against measured gaps, mean errors for s–p semiconductors and wide-gap insulators were: TASK +0.1 and −0.5 eV, mTASK +0.4 and +0.5, LAK −0.2 and −2.4, HLE17 −0.3 and −1.7, and r²SCAN −0.6 and −2.5. All were low for oxides with empty d shells, and TASK averaged −0.7 in oxides and fluorides. VASP gives the levels, and our own scripts find the band edges. Any check in GPAW calls Libxc through a wrapper of our own for LAK and HLE17, and makes some of its PAW files afresh."}, "structure": {"cell": {"a": 4.76, "c": 3.201}, "sites": [["Sn", "2a", 0, 0, 0], ["O", "4f", 0.3059, 0.3059, 0]], "relaxed_in": "r²SCAN", "starting_structure": "a measured one from the Crystallography Open Database"}, "values": {"band_gap_in_LAK_in_eV": 2.19, "excess_of_the_least_direct_gap_over_the_band_gap_in_LAK_in_eV": 0}, "notes_on_the_results": {"notes": ["Band gap in LAK, by VASP, on the structure that r²SCAN gave: 2.19 eV, direct, at Γ.", "Band gap in r²SCAN itself, by our DFT code in the ground state: 1.77 eV, direct, at Γ."]}, "run_times": {"this_calculation": ["VASP, LAK ground state and band-edge search (6 atoms, 175 k-points): 43 s on 16 vCPUs (AMD EPYC)."]}}